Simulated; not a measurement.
{"formula": "Au3SnP7", "space_group": "P2_1/m", "property": "point defect", "of": {"defect": "C on P's site", "site": ["P", "4f", 0.1653, 0.0788, 0.8337]}, "method": {"name": "r²SCAN supercell at one k-point, searched from several starting structures in PBEsol, corrected for its size, and set against HSE06's band edges", "program": "VASP 6.6.1, with our DFT code for the band edges and the permittivity, and pydefect 0.10.1 for the correction", "known_error": "Twenty-four acceptors' levels were 0.26 eV from measured ones on average, and mostly too deep; formation energies were 0.5 eV off for Schottky and Frenkel pairs, nearly all in halides, and a like calculation of neutral oxygen vacancies was 0.8 eV off."}, "notes": ["Only the nearest neighbours are listed, so longer bonds may be left out."], "caution": "Some of these results are doubtful; see the notes after them.", "values": {"host_band_gap_eV": 0.47, "stable_charges": [0, -1], "transition_levels": [{"charges": "0/-1", "above_valence_band_eV": 0.02, "below_conduction_band_eV": 0.46, "kind": "shallow acceptor"}], "formation_energy_with_fermi_level_at_valence_band_top_eV": {"0": 1.81, "-1": 1.82}, "formation_energy_with_fermi_level_in_mid_gap_eV": 1.59, "growth_for_these_energies": {"favours_the_defect": "most", "chemical_potentials_from_elements_at_0_K_eV": {"C": 0.0, "P": -0.11}, "in_equilibrium_with": ["elemental C", "solid Au₂P₃ from the Materials Project", "solid Au₂Sn₃ from our own calculations"]}}, "structure": {"cell": {"a": 6.331, "b": 11.06, "c": 6.449, "beta": 108.72}, "sites": [["Au", "2e", 0.0715, 0.25, 0.3157], ["Au", "4f", 0.3146, 0.6, 0.6881], ["Sn", "2e", 0.69, 0.25, 0.9585], ["P", "2e", 0.2635, 0.25, 0.7146], ["P", "4f", 0.1653, 0.0788, 0.8337], ["P", "4f", 0.2004, 0.5882, 0.2908], ["P", "4f", 0.2812, 0.0917, 0.195]], "relaxed_in": "r²SCAN", "starting_structure": "a calculated one from the Materials Project"}, "ground_state": {"method": "r²SCAN", "program": "our DFT code", "energy_above_hull_meV_per_atom": 0, "magnetic_order": "none"}, "notes_on_the_results": {"notes": ["Charges from +1 to −1 were calculated, in a supercell of 66 atoms whose images lie 10.4 Å apart. There, at one mean-value k-point, away from Γ, VASP relaxed twelve defect structures with PBEsol, and then, with r²SCAN, the best at each charge that the defect held. A relaxation stops, often at its first step in the second functional, once it is predicted to gain under 4 meV more in the first or 8 meV in the second, and that gain is counted. One that runs out of steps may have up to 50 meV left. The size correction (after Kumagai and Oba) uses a static permittivity of 16.7 to 19.2 by axis, from our DFT code's perturbation theory with r²SCAN. That functional gives this crystal a direct gap of only 0.41 eV, so the permittivity is a rough one, from a coarse k-mesh that avoids the points of high symmetry. Of three sites it is on the one that is lowest at a charge of −1, by 0.43 and 0.73 eV in PBEsol. Its other charges were started only there, and on another site its levels may differ. Of the four sites that P has, only three were calculated.", "Aligned by the mean electrostatic potential, HSE06's valence-band top lies 0.25 eV below r²SCAN's, and its conduction-band bottom 0.09 eV above r²SCAN's, whose gap is 0.13 eV with the supercell's settings. These values leave out spin–orbit coupling, which widens the ground state's gap by 0.02 eV. Unless it is said below, a deep level stays put while those edges move, so its depth changes by that edge's shift.", "The level (0/−1) is shallow: no deeper state of its hole was found by a search that began in PBEsol, and a hydrogen-like model with a calculated band mass of 0.38 free-electron masses binds it by roughly 0.017 eV.", "At a charge of −1, it has 3 P at 1.84 to 1.86 Å and 1 Au at 2.39 Å, where P had 3 P at 2.20 Å and 1 Au at 2.50 Å.", "With the Fermi level at the valence-band top, the formation energy is 4.05 eV at a charge of +1. By these runs that charge is never stable, and in a larger cell the defect may not keep it.", "The remaining notes are on the crystal's structure and ground state.", "In r²SCAN, a gap as narrow as this crystal's is often half the real one, or less."]}, "run_times": {"this_property": ["Our DFT code, r²SCAN single point (22 atoms, 24 k-points): 18 s on 4 vCPUs (AMD EPYC).", "Our DFT code, HSE06 single point with band energies, 3 runs (22 atoms, 40 k-points): from 3.0 min (bands at 4 k-points) to 4.3 min (bands at 10 k-points) on 32 vCPUs (AMD EPYC), summing to 12 min.", "Our DFT code, r²SCAN single point with band energies (22 atoms, 48 k-points, bands at 4 k-points): 10 s on 16 vCPUs (AMD EPYC).", "Our DFT code, r²SCAN DFPT permittivity and Born charges with their ground state (22 atoms, 18 k-points): 3.5 min on 16 vCPUs (AMD EPYC).", "Our DFT code, r²SCAN DFPT Γ-point phonons with their ground state (22 atoms, 18 k-points): 26 min on 16 vCPUs (AMD EPYC).", "pydefect, finite-size charge corrections, 11 runs: 2 s each on 4 vCPUs (AMD EPYC), summing to 22 s.", "Its runs, timed or not, include those on the perfect crystal, and any on an element, but not those behind its hull of competing phases."]}}